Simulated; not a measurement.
{"formula": "Sr3Pt8Ge", "space_group": "R3m", "property": "plasma frequency and Fermi velocity", "method": {"name": "r²SCAN", "program": "The DFT code and BoltzTraP2 26.3.1", "known_error": "In our tests on 28 metals, its plasma frequencies missed the measured ones by 13% in the median and were mostly too high, most of all in the magnets Fe and FeSn, at 1.7 and 2.6 times the measured."}, "notes": ["BoltzTraP2 interpolated the bands from 266 irreducible k-points. The sums over the Fermi surface are at 300 K, without spin–orbit coupling. The plasma frequency is Drude's, unscreened. All electrons are taken to have one mean free path λ, which isn't calculated. Correlations that make electrons heavier are left out."], "values": {"plasma_frequency_eV": 3.34, "rms_fermi_velocity_1e5_m_per_s": 3.88, "resistivity_times_mean_free_path_1e-16_ohm_m2": 18.4, "lowest_plasma_frequency_eV": 3.26, "highest_plasma_frequency_eV": 3.37, "resistivity_times_mean_free_path_along_best_axis_1e-16_ohm_m2": 18.3, "resistivity_times_mean_free_path_along_worst_axis_1e-16_ohm_m2": 18.8}, "structure": {"cell": {"a": 5.53, "c": 26.819}, "sites": [["Sr", "3a", 0, 0, 0], ["Sr", "3a", 0, 0, 0.1317], ["Sr", "3a", 0, 0, 0.5202], ["Pt", "3a", 0, 0, 0.3163], ["Pt", "3a", 0, 0, 0.8192], ["Pt", "9b", 0.1635, 0.8365, 0.4025], ["Pt", "9b", 0.1669, 0.8331, 0.9017], ["Ge", "3a", 0, 0, 0.665]], "relaxed_in": "r²SCAN", "starting_structure": "a calculated one from the Alexandria database"}, "ground_state": {"method": "r²SCAN", "program": "dft", "energy_above_hull_meV_per_atom": 88, "magnetic_order": "none"}, "notes_on_the_results": {"notes": ["The plasma frequency is 3.37 eV in the ab plane and 3.26 along c, with a root mean square of 3.34. On their own k-mesh, these sums have 0.56 states per eV and atom at the Fermi level.", "The resistivity times λ is 18.3 × 10⁻¹⁶ Ω m² in the ab plane and 18.8 along c, with a harmonic mean of 18.4."]}, "run_times": {"this_property": ["r²SCAN single point with band energies (12 atoms, 196 k-points, bands at 42 k-points): 43 s on 4 vCPUs (Intel Xeon).", "r²SCAN single point with band energies, 4 runs (12 atoms, 196 k-points): from 21 s (bands at 98 k-points) to 63 s (bands at 266 k-points) on 16 vCPUs, summing to 2.8 min.", "BoltzTraP2, band interpolation and Boltzmann transport, 3 runs (12 atoms, 7 bands): from 3 s (98 irreducible k-points) to 5 s (42 irreducible k-points) on 4 vCPUs (Intel Xeon), summing to 12 s.", "Together these used 49 vCPU-minutes."]}}